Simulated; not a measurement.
{"material": "amorphous Al₀.₅B₀.₅O₀.₃₃N₀.₇₈ on 4H-SiC", "family": "amorphous insulators on GaN and silicon carbide", "design": {"channel": "4H-SiC", "host": "B", "guest": "Al", "share": 0.5, "nitrogen": 0.7}, "what": "one cell of amorphous Al₀.₅B₀.₅O₀.₃₃N₀.₇₈", "formula": "Al33B33N52O21", "method": "Quenched from the melt with the learned potential PET-MAD, which also gave the vibrations, and relaxed with its cell in r²SCAN (our DFT code). The gap with vibrations is from one snapshot, so its difference from the gap at rest is noisy. A gap is at Γ. It passes over one filled level for every 20 anions, and up to as many empty ones that are spread over fewer than ten atoms. The optical permittivity is from r²SCAN in VASP.", "check_against_measurements": {"summary": "Barriers for holes were compared with 18 photoemission values from three groups, mostly of simple oxides on GaN. A change of insulator within one group's values was 0.63 eV off, against 1.03 eV for predicting no change, but among the metal oxides alone it was hardly better than predicting no change. Barriers for electrons failed the same check (1.6 eV off, no better than no change), and oxynitrides, the interface's own dipole and the other properties are unchecked.", "properties": {"barrier for holes": {"bar": "missed, with an error in a change of 0.63 eV, where 0.5 was allowed and predicting no change gives 1.03", "least_change_taken_as_resolved": "0.65 eV"}}, "failed": {"barrier for electrons": "an error in a change of 1.63 eV, against a bar of 0.50 and 1.60 for predicting no change"}}, "known_limit": "Against 12 measured cases on GaN and SiC, ten of this method's conduction edges were within about 0.8 eV, as often high as low. MgO's was about 3 eV too low, and that of an oxide of Al and Ti 1.5 eV too high. So a change in the barrier for electrons between insulators was no better than predicting none.", "caveats": ["By our own rule, a cell is partly crystallised if its cations' strongest Bragg peak is over half a perfect crystal's. Glassy ones have 0.15 to 0.4 of it, and some lie between.", "The hybrid's gaps of these glasses can miss those of real films by about 2 eV either way. Silica's is 9.9 eV against a measured 8.9 (Afanas'ev and Stesmans, 2000), and MgO's barriers on GaN are 2.3 eV for holes and 0.1 for electrons, against a measured 1.2 and 2.8 (Supardan and colleagues, 2019)."], "quench_ps": 14.1, "partly_crystallised": false, "density_g_cm3": 2.654, "optical_permittivity_zz": 3.533, "gap_ev": {"r2scan": 3.687, "hse06": 4.563, "dielectric_dependent_pbe0": 5.586, "dielectric_dependent_pbe0_with_vibrations": 5.375}, "cations": {"Al": {"anions_around": 4.394, "median_bond_angstrom": 1.883}, "B": {"anions_around": 3.03, "median_bond_angstrom": 1.453}}, "largest_force_left_ev_angstrom": 0.039, "structure_from_learned_potential": {"lattice_angstrom": [[11.329, 0.0, 0.0], [0.0, 11.329, 0.0], [0.0, 0.0, 11.329]], "sites_fractional": [["O", 0.6947, 0.6349, 0.2869], ["N", 0.3756, 0.6991, 0.6798], ["B", 0.8031, 0.1643, 0.0308], ["B", 0.6639, 0.349, 0.8175], ["Al", 0.6567, 0.7361, 0.4045], ["B", 0.7336, 0.4208, 0.3929], ["N", 0.2101, 0.8548, 0.7324], ["Al", 0.8128, 0.1847, 0.4726], ["Al", 0.5339, 0.8559, 0.1717], ["N", 0.2999, 0.3454, 0.849], ["O", 0.0476, 0.1056, 0.1776], ["N", 0.0929, 0.0369, 0.6572], ["N", 0.9853, 0.3779, 0.0208], ["Al", 0.343, 0.2249, 0.5605], ["O", 0.7802, 0.8733, 0.3819], ["B", 0.7866, 0.2643, 0.2355], ["N", 0.5341, 0.7396, 0.511], ["N", 0.6485, 0.1904, 0.4781], ["B", 0.4261, 0.5955, 0.7473], ["B", 0.4838, 0.6752, 0.6057], ["Al", 0.8632, 0.3898, 0.6582], ["N", 0.1553, 0.4229, 0.4445], ["O", 0.7145, 0.4316, 0.8866], ["B", 0.1213, 0.9049, 0.6568], ["N", 0.9294, 0.7387, 0.2985], ["Al", 0.546, 0.3109, 0.3797], ["N", 0.186, 0.2387, 0.6156], ["O", 0.0304, 0.6549, 0.9967], ["N", 0.6245, 0.4433, 0.4529], ["B", 0.3251, 0.8078, 0.0091], ["Al", 0.0959, 0.4061, 0.2985], ["N", 0.0274, 0.635, 0.6324], ["B", 0.1022, 0.7367, 0.0448], ["O", 0.982, 0.0243, 0.3684], ["Al", 0.5036, 0.6308, 0.9751], ["N", 0.6952, 0.0932, 0.0409], ["N", 0.3489, 0.8596, 0.4461], ["Al", 0.2979, 0.7148, 0.4107], ["O", 0.401, 0.3182, 0.4537], ["Al", 0.553, 0.9507, 0.6586], ["Al", 0.5812, 0.0701, 0.3933], ["N", 0.3624, 0.4284, 0.0494], ["O", 0.9146, 0.2812, 0.5449], ["O", 0.8477, 0.0432, 0.5549], ["N", 0.0955, 0.236, 0.8686], ["N", 0.3444, 0.9171, 0.9486], ["Al", 0.1918, 0.889, 0.8863], ["Al", 0.8645, 0.5722, 0.2635], ["O", 0.8817, 0.1419, 0.944], ["B", 0.3329, 0.8154, 0.7142], ["Al", 0.0332, 0.9727, 0.0982], ["Al", 0.0035, 0.0935, 0.85], ["N", 0.4192, 0.7482, 0.086], ["B", 0.3634, 0.9724, 0.4995], ["N", 0.2941, 0.0684, 0.543], ["B", 0.6904, 0.7949, 0.9776], ["B", 0.2637, 0.3708, 0.107], ["Al", 0.2059, 0.5444, 0.5265], ["O", 0.4821, 0.159, 0.3094], ["Al", 0.0966, 0.6765, 0.2929], ["N", 0.5649, 0.5217, 0.0879], ["N", 0.2632, 0.685, 0.2515], ["O", 0.6727, 0.0366, 0.2581], ["B", 0.4803, 0.8443, 0.4476], ["B", 0.0657, 0.5251, 0.6812], ["N", 0.8403, 0.4901, 0.4028], ["N", 0.657, 0.0759, 0.7233], ["N", 0.4824, 0.066, 0.8921], ["B", 0.8539, 0.7756, 0.3938], ["B", 0.2272, 0.2493, 0.9197], ["Al", 0.6315, 0.1088, 0.8862], ["Al", 0.6998, 0.4579, 0.0342], ["O", 0.4561, 0.2225, 0.6716], ["N", 0.4655, 0.4313, 0.2574], ["B", 0.0742, 0.7223, 0.5531], ["Al", 0.0773, 0.2943, 0.4982], ["O", 0.0769, 0.9837, 0.9457], ["B", 0.6449, 0.7816, 0.7872], ["N", 0.0709, 0.2344, 0.3394], ["B", 0.0734, 0.3009, 0.9786], ["Al", 0.7812, 0.9843, 0.6851], ["B", 0.4247, 0.1002, 0.2172], ["Al", 0.6411, 0.4801, 0.6109], ["O", 0.8835, 0.7561, 0.7877], ["N", 0.6738, 0.8253, 0.1003], ["N", 0.5015, 0.0181, 0.1415], ["N", 0.0317, 0.5396, 0.2298], ["B", 0.9509, 0.8171, 0.2011], ["Al", 0.6074, 0.5074, 0.2638], ["Al", 0.8734, 0.6794, 0.657], ["B", 0.4584, 0.4541, 0.131], ["N", 0.0457, 0.8465, 0.5723], ["N", 0.8325, 0.4962, 0.1134], ["N", 0.4093, 0.5507, 0.8681], ["B", 0.1897, 0.1065, 0.609], ["B", 0.3391, 0.7057, 0.17], ["B", 0.8794, 0.3736, 0.0813], ["O", 0.5834, 0.2679, 0.8696], ["Al", 0.3289, 0.426, 0.3592], ["N", 0.3114, 0.1113, 0.1704], ["Al", 0.6132, 0.2076, 0.6372], ["N", 0.0059, 0.4229, 0.7217], ["N", 0.5224, 0.5684, 0.6678], ["B", 0.8241, 0.5719, 0.4977], ["B", 0.8686, 0.856, 0.8462], ["N", 0.7071, 0.3496, 0.2864], ["N", 0.7976, 0.5371, 0.6189], ["N", 0.2392, 0.3669, 0.2292], ["N", 0.1439, 0.6847, 0.4536], ["O", 0.2955, 0.1463, 0.9129], ["B", 0.3554, 0.4451, 0.9157], ["N", 0.8175, 0.7021, 0.4902], ["Al", 0.3761, 0.0604, 0.0258], ["N", 0.8057, 0.271, 0.1055], ["O", 0.5432, 0.8285, 0.3244], ["B", 0.4249, 0.9594, 0.8543], ["Al", 0.9948, 0.9901, 0.5234], ["N", 0.696, 0.3384, 0.6943], ["N", 0.0642, 0.8113, 0.1455], ["N", 0.8813, 0.9217, 0.1594], ["Al", 0.8273, 0.0021, 0.2944], ["B", 0.7895, 0.8795, 0.0784], ["B", 0.6267, 0.0557, 0.1404], ["N", 0.2116, 0.7635, 0.9918], ["N", 0.1867, 0.2915, 0.04], ["N", 0.505, 0.9732, 0.4998], ["N", 0.4256, 0.9034, 0.7435], ["O", 0.3427, 0.5653, 0.4469], ["O", 0.1918, 0.5022, 0.6777], ["O", 0.8975, 0.9665, 0.7903], ["N", 0.8029, 0.8551, 0.9543], ["Al", 0.9932, 0.5309, 0.0716], ["N", 0.6823, 0.846, 0.6971], ["Al", 0.1825, 0.2038, 0.2057], ["Al", 0.1525, 0.3457, 0.7434], ["Al", 0.4205, 0.2153, 0.8275], ["N", 0.8522, 0.1724, 0.3058], ["B", 0.9901, 0.1421, 0.2989], ["N", 0.616, 0.7316, 0.8949]]}, "structure_after_r2scan": {"lattice_angstrom": [[11.404, 0.048, -0.021], [0.048, 11.342, 0.038], [-0.021, 0.038, 11.182]], "sites_fractional": [["O", 0.6902, 0.6369, 0.2871], ["N", 0.3736, 0.6972, 0.6769], ["B", 0.8032, 0.167, 0.025], ["B", 0.6611, 0.3479, 0.8204], ["Al", 0.6561, 0.7391, 0.4035], ["B", 0.7349, 0.4208, 0.3902], ["N", 0.2114, 0.8559, 0.7321], ["Al", 0.8115, 0.1864, 0.4718], ["Al", 0.5333, 0.8576, 0.1697], ["N", 0.3003, 0.3463, 0.8486], ["O", 0.0478, 0.107, 0.1759], ["N", 0.0912, 0.0378, 0.66], ["N", 0.9875, 0.3781, 0.0158], ["Al", 0.3414, 0.2236, 0.5618], ["O", 0.7801, 0.873, 0.3819], ["B", 0.7861, 0.2662, 0.2314], ["N", 0.5344, 0.7408, 0.5111], ["N", 0.648, 0.193, 0.4771], ["B", 0.4263, 0.5948, 0.7466], ["B", 0.4834, 0.6748, 0.6046], ["Al", 0.8631, 0.3884, 0.6617], ["N", 0.1554, 0.4228, 0.4467], ["O", 0.7095, 0.4279, 0.8925], ["B", 0.1201, 0.9046, 0.6573], ["N", 0.9258, 0.7361, 0.2954], ["Al", 0.5444, 0.3133, 0.3803], ["N", 0.1855, 0.2378, 0.6164], ["O", 0.0344, 0.6551, 0.995], ["N", 0.6263, 0.4448, 0.451], ["B", 0.3262, 0.8066, 0.0097], ["Al", 0.0979, 0.4052, 0.2985], ["N", 0.0264, 0.6352, 0.6323], ["B", 0.1044, 0.7363, 0.0451], ["O", 0.9814, 0.0246, 0.3679], ["Al", 0.5084, 0.6276, 0.9755], ["N", 0.6977, 0.0943, 0.0404], ["N", 0.3485, 0.8605, 0.4462], ["Al", 0.2958, 0.7163, 0.4111], ["O", 0.4013, 0.3186, 0.4577], ["Al", 0.5538, 0.9485, 0.6598], ["Al", 0.5807, 0.0728, 0.3935], ["N", 0.3625, 0.4279, 0.0513], ["O", 0.913, 0.2795, 0.548], ["O", 0.8461, 0.0442, 0.5536], ["N", 0.0981, 0.2341, 0.8683], ["N", 0.344, 0.9171, 0.9497], ["Al", 0.1929, 0.8907, 0.8876], ["Al", 0.868, 0.5696, 0.2614], ["O", 0.8789, 0.1457, 0.9341], ["B", 0.3337, 0.8144, 0.7128], ["Al", 0.0323, 0.9735, 0.0988], ["Al", 0.0055, 0.0937, 0.8451], ["N", 0.4222, 0.7469, 0.0865], ["B", 0.3629, 0.9728, 0.4992], ["N", 0.2925, 0.0677, 0.5441], ["B", 0.6924, 0.7939, 0.978], ["B", 0.2646, 0.3703, 0.1085], ["Al", 0.2029, 0.5464, 0.5276], ["O", 0.4834, 0.1638, 0.3079], ["Al", 0.0961, 0.6761, 0.2908], ["N", 0.5649, 0.5183, 0.0913], ["N", 0.2626, 0.6855, 0.2497], ["O", 0.6736, 0.039, 0.2599], ["B", 0.4796, 0.8457, 0.4471], ["B", 0.0641, 0.5253, 0.6826], ["N", 0.841, 0.4884, 0.4023], ["N", 0.6563, 0.0736, 0.722], ["N", 0.4834, 0.0627, 0.8909], ["B", 0.8525, 0.7738, 0.3926], ["B", 0.2289, 0.2493, 0.92], ["Al", 0.6307, 0.1069, 0.8846], ["Al", 0.6995, 0.4475, 0.0442], ["O", 0.4556, 0.2191, 0.6721], ["N", 0.4637, 0.4323, 0.2619], ["B", 0.0718, 0.7238, 0.5532], ["Al", 0.0749, 0.2954, 0.4999], ["O", 0.0769, 0.9837, 0.9452], ["B", 0.6468, 0.7759, 0.7856], ["N", 0.0686, 0.2355, 0.3401], ["B", 0.0755, 0.3002, 0.978], ["Al", 0.7807, 0.9819, 0.6842], ["B", 0.4253, 0.1025, 0.2173], ["Al", 0.6423, 0.4806, 0.6111], ["O", 0.8834, 0.755, 0.7868], ["N", 0.6734, 0.8304, 0.0995], ["N", 0.5034, 0.0213, 0.1414], ["N", 0.0347, 0.5387, 0.2284], ["B", 0.95, 0.8166, 0.1995], ["Al", 0.6027, 0.5113, 0.2701], ["Al", 0.8727, 0.6777, 0.6564], ["B", 0.4579, 0.4536, 0.1339], ["N", 0.0441, 0.8479, 0.5728], ["N", 0.8362, 0.4971, 0.1102], ["N", 0.41, 0.5505, 0.869], ["B", 0.1886, 0.1061, 0.6104], ["B", 0.3409, 0.7045, 0.1699], ["B", 0.8824, 0.3752, 0.076], ["O", 0.5799, 0.266, 0.8705], ["Al", 0.327, 0.4261, 0.3631], ["N", 0.3113, 0.1094, 0.1728], ["Al", 0.6117, 0.2074, 0.6376], ["N", 0.0062, 0.4221, 0.722], ["N", 0.5242, 0.5689, 0.6687], ["B", 0.8238, 0.5697, 0.4975], ["B", 0.8696, 0.8546, 0.846], ["N", 0.7084, 0.3517, 0.2825], ["N", 0.7982, 0.5355, 0.6203], ["N", 0.2408, 0.3651, 0.2319], ["N", 0.1419, 0.6871, 0.453], ["O", 0.2988, 0.1477, 0.9144], ["B", 0.3565, 0.445, 0.9162], ["N", 0.8175, 0.6999, 0.4898], ["Al", 0.3773, 0.0597, 0.0266], ["N", 0.8045, 0.2753, 0.0993], ["O", 0.5411, 0.8314, 0.324], ["B", 0.4248, 0.9577, 0.8541], ["Al", 0.9931, 0.992, 0.5247], ["N", 0.6948, 0.3372, 0.696], ["N", 0.0633, 0.8114, 0.1456], ["N", 0.8813, 0.924, 0.1587], ["Al", 0.8274, 0.0034, 0.2957], ["B", 0.7884, 0.8841, 0.0774], ["B", 0.6284, 0.0573, 0.1406], ["N", 0.2138, 0.7641, 0.9948], ["N", 0.188, 0.2917, 0.0411], ["N", 0.5043, 0.9748, 0.5], ["N", 0.4266, 0.8996, 0.7434], ["O", 0.3393, 0.5662, 0.4487], ["O", 0.1899, 0.5022, 0.6799], ["O", 0.8982, 0.9646, 0.7887], ["N", 0.804, 0.8539, 0.9543], ["Al", 0.9947, 0.5305, 0.0685], ["N", 0.6831, 0.8443, 0.6967], ["Al", 0.1827, 0.2034, 0.2074], ["Al", 0.154, 0.3467, 0.7433], ["Al", 0.4215, 0.2152, 0.8292], ["N", 0.852, 0.1744, 0.3027], ["B", 0.9897, 0.1434, 0.2977], ["N", 0.6191, 0.7282, 0.8963]]}, "run_times": ["r²SCAN and HSE06 on the channel's crystal in our DFT code (8 atoms): 8 s on 16 vCPUs (Intel Xeon).", "melt, quench and vibrations of the glass with PET-MAD, 6 runs (139 atoms): 1,760 to 4,435 s each on 4 vCPUs (AMD EPYC, Intel Xeon).", "r²SCAN relaxation of the glass in our DFT code, 6 runs (139 atoms): 171 to 433 s each on 16 vCPUs (AMD EPYC, Intel Xeon).", "levels of the glass in our DFT code, once with HSE06 and twice with dielectric-dependent PBE0, 6 runs (139 atoms): 123 to 656 s each on 16 vCPUs (AMD EPYC, Intel Xeon).", "melt and quench of the insulator on the channel with PET-MAD, 10 runs (312 atoms): 1,480 to 2,360 s each on 16 vCPUs (AMD EPYC).", "r²SCAN relaxation of the stack in our DFT code, 10 runs (408 atoms): 202 to 533 s each on 16 vCPUs (AMD EPYC, Intel Xeon)."]}